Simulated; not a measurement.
{"formula": "GdMn3V4O12", "space_group": "R-3", "property": "Mössbauer parameters", "of": {"nucleus": "155Gd"}, "method": {"name": "r²SCAN", "program": "dft", "known_error": "In our tests its isomer shifts missed 17 measured ones by 0.02 mm/s on average, of a range of 0.7."}, "notes": ["The parameters are for atoms at rest. Velocities are for the γ ray of 86.5 keV. They are calculated without the U, on the structure and in the magnetic order that r²SCAN+U gave. The coupling is eQVzz, for the ground level's tabulated quadrupole moment Q of +1270 mb (Stone, IAEA, INDC(NDS)-0833, 2021).", "The isomer shift is against a source in SmPd₃, from the density at the nucleus by a straight line that is fitted to the measured shifts of 17 sites. Thirteen of those sites are in closely related silicides, and none is in an oxide. In our tests on three metals, Vzz was 0.4 to 1.6 times the measured one.", "Spin–orbit coupling is left out, which can move the gradients at and beside Gd. In our tests it moved some heavy elements' by next to nothing, and Bi's in Bi₂Se₃ by over half.", "The gradients are those of the magnetic state, whose order, uneven filling of the orbitals or slight distortion can give a site a gradient or an asymmetry that the structure's symmetry forbids.", "The remaining notes are on the crystal's structure and ground state.", "The crystal's structure is within 0.1 Å of space group Im-3.", "In our tests on oxides, the gap in r²SCAN with a U missed measured ones by 0.5 eV on average, and was about as often too wide as too narrow.", "r²SCAN+U can choose the wrong magnetic order, or give one to a crystal that really has none.", "With a U, an order of the d orbitals can distort a crystal far more than it really does."], "caution": "Some of these results are doubtful; see the notes after them.", "structure": {"cell": {"a": 10.535, "c": 6.441}, "sites": [["Gd", "3a", 0, 0, 0], ["Mn", "9e", 0.5, 0, 0], ["V", "3b", 0, 0, 0.5], ["V", "9d", 0.5, 0, 0.5], ["O", "18f", 0.0158, 0.1588, 0.6824], ["O", "18f", 0.0442, 0.2627, 0.0828]], "relaxed_in": "r²SCAN+U (U = 1.7 eV on Mn and 1 eV on V)", "starting_structure": "a calculated one from the Open Quantum Materials Database"}, "values": {"sites": {"Gd": {"isomer_shift_mm_per_s": 0.69, "quadrupole_coupling_mm_per_s": -0.97, "Vzz_1e21_V_per_m2": -2.2, "asymmetry": 0, "Vzz_axis": "along c"}}}, "ground_state": {"method": "r²SCAN+U", "program": "dft", "energy_above_hull_meV_per_atom": 40, "magnetic_order": "ferromagnetic"}, "notes_on_the_results": {"notes": ["No hyperfine field is given, since in our tests at Eu and Gd its contact part was 3 to 8 times the whole measured field.", "By the DFT code in r²SCAN the crystal is a metal, with moments of up to 6.97 μB, so these values are of another state than the DFT code's in r²SCAN+U.", "The remaining notes are on the crystal's structure and ground state.", "The crystal's relaxation began in space group Im-3 with 20 atoms in the primitive cell, and didn't keep that symmetry.", "The electrons with a U may settle in several states, and this is the lowest that a search found in this cell."]}, "run_times": {"this_property": ["r²SCAN single point (20 atoms, 54 k-points, spin-polarised): 74 s on 4 vCPUs (AMD EPYC).", "r²SCAN single point (20 atoms, 8×8×8 k-mesh, spin-polarised): 96 s on 16 vCPUs (AMD EPYC).", "r²SCAN single point with electric field gradients, 2 runs (20 atoms, spin-polarised): 1.9 min (8×8×8 k-mesh) and 2.2 min (864 k-points) on 16 vCPUs (AMD EPYC).", "Together these used 96 vCPU-minutes."]}}